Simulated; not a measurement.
{"formula": "CsPuSnI6", "space_group": "P312", "property": "electric field gradients and quadrupole couplings", "method": {"name": "r²SCAN+U (U = 1 eV on Pu)", "program": "dft", "known_error": "In our tests on 74 crystals, none a known magnet or with a U, 83 quadrupole couplings lay typically 10% from the measured ones, but small ones can be far off, and in four salts with nearly degenerate d orbitals Fe's Mössbauer splittings were mostly 1.6 to 3 times too large."}, "notes": ["The gradients are for atoms at rest. Vzz is the tensor's principal value of largest size. A coupling is the size of eQVzz/h, for the isotope's tabulated quadrupole moment Q (Stone, IAEA, INDC(NDS)-0833, 2021).", "Spin–orbit coupling is left out, which can move the gradients at and beside Pu, Sn and I. In our tests it moved some heavy elements' by next to nothing, and Bi's in Bi₂Se₃ by over half.", "The remaining notes are on the crystal's structure and ground state.", "r²SCAN+U can choose the wrong magnetic order, or give one to a crystal that really has none."], "caution": "The crystal's structure or ground state is in some doubt; see the notes after the results.", "structure": {"cell": {"a": 8.141, "c": 8.482}, "sites": [["Cs", "1a", 0, 0, 0], ["Pu", "1d", "1/3", "2/3", 0.5], ["Sn", "1f", "2/3", "1/3", 0.5], ["I", "6l", 0.0061, 0.3735, 0.286]], "relaxed_in": "r²SCAN+U (U = 1 eV on Pu)", "starting_structure": "a calculated one from the Alexandria database"}, "values": {"sites": {"Cs": {"Vzz_1e21_V_per_m2": -2.16, "asymmetry": 0.2, "isotope": "133Cs", "quadrupole_coupling_size_MHz": 0.179, "highest_NQR_line_MHz": 0.038}, "Pu": {"Vzz_1e21_V_per_m2": null}, "Sn": {"Vzz_1e21_V_per_m2": -0.82, "asymmetry": 0.37}, "I": {"Vzz_1e21_V_per_m2": -19.0, "asymmetry": 0.6, "isotope": "127I", "quadrupole_coupling_size_MHz": 315, "highest_NQR_line_MHz": 89.2}}}, "ground_state": {"method": "r²SCAN+U", "program": "dft", "energy_above_hull_meV_per_atom": 13, "magnetic_order": "ferromagnetic", "kind_of_order_is_decided_in_this_method": false}, "notes_on_the_results": {"notes": ["In 10²¹ V/m², Vzz comes out as +5.37 (asymmetry 0.38) at Pu. That isn't given as a value, since the f shell may be partly filled, and this calculation can't be relied on for which of its orbitals are filled.", "By Löwdin's projections, I's p orbital along the axis of Vzz holds 1.87 electrons, and the two across it 1.71 each on average. These counts move charge from anions to cations, so they compare only between sites with like neighbours, and to about 0.03 electron. In our tests an imbalance of under 0.2 electron followed the gradient poorly.", "The gradients are those of the magnetic state, whose order, uneven filling of the orbitals or slight distortion can give a site a gradient or an asymmetry that the structure's symmetry forbids. Where it makes a site's atoms differ, the largest is given. Vzz runs from −19.0 to −17.2 at I. An NQR line leaves out the hyperfine field of that order, which would split it.", "The remaining notes are on the crystal's structure and ground state.", "The ground state's moments on plutonium are the spins alone, without the orbital moments that spin–orbit coupling brings. The real moments on plutonium, and their order, may be quite different, or they may vanish.", "The magnetic order is undecided, since the lowest states are too close to rank with confidence. The spins lie 8.1 Å or more apart and hardly couple, so they would be paramagnetic at all but the lowest temperatures.", "The gap depends on the order: in r²SCAN+U and on the same k-points, another state, with opposed spins and no net moment, has a gap that is 0.05 eV wider.", "An order of the f orbitals strains the crystal by up to 0.3% and shifts atoms by up to 0.03 Å, which is averaged out in the structure that is given.", "The electrons with a U may settle in several states, and this is the lowest that a search found in this cell."]}, "run_times": {"this_property": ["r²SCAN+U single point with electric field gradients (9 atoms, 96 k-points, spin-polarised): 32 s on 16 vCPUs (AMD EPYC).", "r²SCAN+U single point (9 atoms, 96 k-points, spin-polarised): 97 s on 16 vCPUs (Intel Xeon).", "Together these used 34 vCPU-minutes."]}}